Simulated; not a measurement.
{"formula": "Sr2YPd4Ga3", "space_group": "P-4m2", "property": "optical response and colour of a metal", "method": {"name": "r²SCAN", "program": "dft", "known_error": "In our tests on 21 metals, its reflectance near 633 nm missed the measured one by 4 percentage points in the median, but by 19 to 28 in copper, TiN and AuAl₂, and in an earlier test by 38 in VN."}, "notes": ["The spectrum is that of independent particles, without local fields or spin–orbit coupling. The free electrons' damping isn't calculated, but taken as 0.1 eV. The transitions between bands are smeared by 0.1 eV, and their lifetimes, which would smooth peaks and dips, are left out.", "A reflectance is a flat surface's at normal incidence, and the colour is that of its mirror reflection in daylight. They and ε are means over polarisations. The film is free-standing and has that mean ε, and the sunlight is AM1.5G. The sphere is far smaller than the wavelength, and a value for a range is a mean over photon energy.", "The lowest plasmon is taken as the first energy at which ε₁ rises through zero with an ε₂ under 2, or under 5 if that zero is sharp. The strongest peak of energy loss can lie far higher. Over 8 eV ε₁ often grazes zero, so the plasmon can be many eV wide, and another zero could have counted. Its energy hasn't been tested against measurement."], "structure": {"cell": {"a": 4.395, "c": 11.117}, "sites": [["Sr", "2g", 0, 0.5, 0.2732], ["Y", "1a", 0, 0, 0], ["Pd", "1c", 0.5, 0.5, 0.5], ["Pd", "1d", 0, 0, 0.5], ["Pd", "2g", 0, 0.5, 0.8442], ["Ga", "1b", 0.5, 0.5, 0], ["Ga", "2g", 0, 0.5, 0.614]], "relaxed_in": "r²SCAN", "starting_structure": "a calculated one from the Alexandria database"}, "values": {"unscreened_plasma_energy_of_free_electrons_eV": 3.59, "least_unscreened_plasma_energy_over_polarisations_eV": 2.27, "polarisation_of_plasmon_and_onset": "across c", "lowest_plasmon_eV": 12.02, "interband_onset_eV": null, "reflectance_percent": {"450 nm": 47, "550 nm": 56, "633 nm": 59, "650 nm": 61}, "permittivity_at_633_nm": {"ε1": -7.4, "ε2": 11}, "interband_ε2": {"0.5 eV": 79, "0.75 eV": 44, "1 eV": 27, "1.25 eV": 25, "1.5 eV": 22, "2 eV": 11, "3 eV": 6.7, "5 eV": 5.3}, "plasmonic_quality_−ε1/ε2_at_633_nm": 0.68, "colour_CIELAB": {"L*": 80, "a*": -3, "b*": 8, "C*": 9}, "sunlight_absorbed_by_an_opaque_piece_percent": 39, "daylight_through_a_10_nm_film_percent": 37, "width_of_hyperbolic_range_eV": 0.0, "absorption_of_a_small_sphere_in_water_um2_per_um3": {"400 to 700 nm": 28, "700 to 1350 nm": 6.6}, "mean_interband_ε2_from_800_to_2500_nm": 36}, "ground_state": {"method": "r²SCAN", "program": "dft", "energy_above_hull_meV_per_atom": 57, "magnetic_order": "none"}, "notes_on_the_results": {"notes": ["The free electrons' plasma energy is 3.59 eV (4.1 across c and 2.3 along c). The plasmon is given for light polarised across c, where the crystal conducts best. That polarisation's ε₁ first rises through zero at 3.47 eV, but with an ε₂ of 6.3 that is too damped to count as a plasmon. The lowest zero that is sharp, or has little loss, is the plasmon at 12.02 eV.", "For light polarised across c, the ε₂ of the transitions between bands is already over 1 at 0.3 eV, the lowest energy that is looked at, so no onset is given. A clear window, in which it stays under 1 just above the plasmon, is looked for only where the plasmon lies under 5 eV.", "At 633 nm, by axis, ε is −2.8 + 10i across c and −17 + 12i along c. Depending on the polarisation, it reflects 49% across c and 77% along c, a contrast of 28 points.", "The absorption of a small sphere of it in water has no strong, clear peak between 0.5 and 5 eV, but rises to 88 μm² per μm³ by 5 eV. The sphere's plasmon needs ε₁ near −3.5 and a small ε₂.", "From 7.39 eV to 8 eV, the highest that is looked at, ε₁ is negative for one polarisation and positive for another, and that is the widest of several such stretches. But to count as hyperbolic it has to be larger in size than ε₂ in both, and no such range is 0.05 eV wide. Within that stretch it comes nearest at 7.56 eV, where ε is −0.42 + 3.3i across c and 0.26 + 2.6i along c."]}, "run_times": {"this_property": ["r²SCAN single point with independent-particle optics (10 atoms, 294 k-points, 147-point k-mesh for the optics, 172 bands, k·p interpolation between the k-points): 1.9 min on 4 vCPUs (AMD EPYC)."]}}